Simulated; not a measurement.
{"formula": "WMoSe4", "space_group": "Cmm2", "property": "lattice thermal conductivity", "of": {"temperature_K": 300}, "method": {"name": "harmonic phonons by finite displacements in r²SCAN+rVV10", "program": "Our DFT code for the forces and phonopy 4.13 for the interpolation, with our own scripts for the force constants and sums", "known_error": "In our tests of r²SCAN, 11 of 136 crystals with a measured structure had an imaginary mode, and in 7 crystals whose lowest mode was at 20i to 73i cm⁻¹, VASP's lay within 9 cm⁻¹ of it."}, "notes": ["Wavevectors q are in the reciprocal axes of the conventional cell. After ≡ comes the shortest equivalent one.", "The values leave out spin–orbit coupling."], "caution": "The crystal's structure or ground state is in some doubt; see the notes after the results.", "values": {"conductivity_W_per_m_K": null}, "structure": {"cell": {"a": 3.311, "b": 13.329, "c": 5.713}, "sites": [["W", "2a", 0, 0, 0], ["Mo", "2b", 0, 0.5, 0.4978], ["Se", "4e", 0, 0.1247, 0.3323], ["Se", "4e", 0, 0.3756, 0.8327]], "relaxed_in": "r²SCAN+rVV10", "starting_structure": "a calculated one from the Open Quantum Materials Database"}, "ground_state": {"method": "r²SCAN+rVV10", "program": "our DFT code", "energy_above_hull_meV_per_atom": 6, "magnetic_order": "none"}, "notes_on_the_results": {"notes": ["No conductivity was calculated, since the Boltzmann equation needs every phonon to be real.", "There are imaginary modes at 1 of the 6 wavevectors that were calculated. The lowest calculated mode is 16i cm⁻¹ at the zone-boundary point q = (1, 0, 0) ≡ (0, 1, 0). It has 53% of its kinetic energy on Se, 31% on W and 16% on Mo, and moves the atoms mostly along c. So the crystal would probably distort at 0 K, unless zero-point motion prevents it. Heat can make such a structure stable, which harmonic phonons can't show.", "The remaining notes are on the crystal's structure and ground state.", "Another structure of this formula, one from the Materials Project in space group P-6m2, lies 5 meV per atom below the crystal.", "At its size, the gap in r²SCAN+rVV10 is typically 20 to 40% too narrow, by our tests, and can be under half the real one."]}, "run_times": {"this_property": ["Our DFT code, r²SCAN+rVV10 single point, 13 runs (6 atoms, 192 k-points): 14 to 30 s each on 4 vCPUs (AMD EPYC), summing to 5.4 min.", "Our DFT code, r²SCAN+rVV10 single point, 36 runs (12 atoms, 96 k-points): 10 to 19 s each on 16 vCPUs (AMD EPYC), summing to 8.7 min.", "Our DFT code, r²SCAN DFPT permittivity and Born charges with their ground state (6 atoms, 144 k-points, 144-point k-mesh for the density and further k-points of its own for the field's response): 24 s on 16 vCPUs (AMD EPYC).", "phonopy, phonon spectrum and thermal properties from given force constants (6 atoms): 2 s on 4 vCPUs (Intel Xeon).", "phonopy, phonon density of states from given force constants (6 atoms): 2 s on 4 vCPUs (Intel Xeon).", "Together these used 2.8 vCPU-hours."]}}